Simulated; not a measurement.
{"formula": "Pt9Zn2In", "space_group": "P4/mmm", "property": "relaxed structure and formation energy", "method": {"name": "r²SCAN", "program": "our DFT code", "known_error": "On alloys and other crystals with few anions or none in our tests, it missed measured formation enthalpies by 0.05 eV per atom and volumes by 1.5% on average. Its competing phases and elements may have used any of our builds. Put on one zero, their energies agreed within 0.13 meV per atom in nine of ten, but about one magnetic run in fifty ended in another state."}, "notes": ["A learned potential took the relaxation's first steps, and DFT finished it. No distortion of lower symmetry was looked for, except any that an order of spins or orbitals brings, so the crystal may be unstable against one.", "The values with spin–orbit coupling rest on a further run, with no atom moved. All the others leave it out. In our tests on six compounds, our DFT code and VASP differed by 0.01 eV per atom on average in the coupling's effect on the formation energy.", "The hull is built from a list of measured and predicted phases of these elements, in the same method. Most of those were relaxed by a learned potential and then loosely by DFT, which in a few left the potential's cell as it was.", "In our tests the cohesive energies of 22 transition metals missed by 0.4 eV per atom on average, and a compound carries its elements' errors in proportion.", "The states at the Fermi level are averaged over about 0.1 eV.", "A label such as Pt1 counts that element's sites, in the structure's order.", "The formation energy is relative to fcc Pt, hcp Zn and tetragonal In.", "Our list of phases has no other structure of this formula, so none was compared."], "structure": {"cell": {"a": 3.936, "c": 11.809}, "sites": [["Pt", "1a", 0, 0, 0], ["Pt", "2e", 0, 0.5, 0.5], ["Pt", "2g", 0, 0, 0.3374], ["Pt", "4i", 0, 0.5, 0.1753], ["Zn", "2h", 0.5, 0.5, 0.3375], ["In", "1c", 0.5, 0.5, 0]], "relaxed_in": "r²SCAN", "before_relaxation": {"source": "a calculated one from the Alexandria database", "space_group": "P4/mmm", "cell": {"a": 3.975, "c": 11.887}, "sites": [["Pt", "1a", 0, 0, 0], ["Pt", "2e", 0, 0.5, 0.5], ["Pt", "2g", 0, 0, 0.3374], ["Pt", "4i", 0, 0.5, 0.1753], ["Zn", "2h", 0.5, 0.5, 0.3377], ["In", "1c", 0.5, 0.5, 0]]}}, "values": {"formation_energy_eV_per_atom": -0.382, "energy_above_hull_meV_per_atom": 6, "cohesive_energy_eV_per_atom": 5.09, "band_gap_eV": 0.0, "states_at_fermi_level_per_eV_per_atom": 0.79, "unenhanced_sommerfeld_coefficient_mJ_per_K2_per_mol_of_atoms": 1.85, "density_g_per_cm3": 18.17, "volume_Å3_per_atom": 15.25, "magnetic_order": "none", "formation_energy_with_spin_orbit_eV_per_atom": -0.35, "band_gap_with_spin_orbit_eV": 0.0, "states_at_fermi_level_with_spin_orbit_per_eV_per_atom": 0.88, "dimensions_of_bonding": 3, "is_polar": false, "nearest_neighbours_Å": {"Pt–Pt": 2.75, "Pt–Zn": 2.75, "Pt–In": 2.78}, "neighbours": {"Pt1": "4 In at 2.78 Å and 8 Pt at 2.86 Å [cuboctahedron]", "Pt2": "4 Zn at 2.75 Å and 8 Pt (4 at 2.75 and 4 at 2.78 Å) [cuboctahedron]", "Pt3": "8 Pt at 2.75 Å and 4 Zn at 2.78 Å [cuboctahedron]", "Pt4": "8 Pt (2 at 2.75, 4 at 2.78 and 2 at 2.86 Å), 2 Zn at 2.75 Å and 2 In at 2.86 Å [cuboctahedron]", "Zn": "12 Pt (8 at 2.75 and 4 at 2.78 Å) [cuboctahedron]", "In": "12 Pt (4 at 2.78 and 8 at 2.86 Å) [cuboctahedron]"}, "shortest_distances_of_other_pairs_Å": {"Zn–Zn": 3.84, "In–In": 3.94, "Zn–In": 3.99}, "lowest_mixture_of_other_formulas": [{"formula": "Pt3Zn", "space_group": "Pm-3m", "share_of_atoms": 0.667, "formation_energy_eV_per_atom": -0.364, "structure_is_from": "the Materials Project"}, {"formula": "Pt3In", "space_group": "Pm-3m", "share_of_atoms": 0.333, "formation_energy_eV_per_atom": -0.433, "structure_is_from": "the Materials Project"}], "energy_above_that_mixture_meV_per_atom": 6}, "notes_on_the_results": {"notes": ["The relaxed crystal is itself among the listed phases, one from Alexandria.", "No lower state came from starting with parallel or opposed spins."]}, "run_times": {"relaxation_and_ground_state": ["The learned potential PET-MAD, first guess at the structure, which DFT may not use (12 atoms): 12 s on 4 vCPUs (AMD EPYC).", "Our DFT code, r²SCAN single point, 11 runs (12 atoms): from 12 s (50 k-points, spin-polarised) to 26 s (486 k-points) on 4 vCPUs (AMD EPYC), summing to 3.4 min.", "Our DFT code, r²SCAN single point, 2 runs (12 atoms, 243 k-points, spin-polarised, light settings): 12 to 18 s each on 16 vCPUs (AMD EPYC).", "Our DFT code, r²SCAN relaxation (12 atoms, 196 k-points, 4 steps): 8 s on 16 vCPUs (AMD EPYC).", "Our DFT code, r²SCAN single point with band energies (12 atoms, 256 k-points, bands at 126 k-points): 8 s on 16 vCPUs (AMD EPYC).", "Our DFT code, r²SCAN single point with density of states (12 atoms, 128 k-points, 1,024-point k-mesh for the density of states): 10 s on 16 vCPUs (AMD EPYC).", "Our DFT code, r²SCAN+SOC single point with density of states (12 atoms, 128 k-points, 1,024-point k-mesh for the density of states): 30 s on 16 vCPUs (AMD EPYC).", "Together these used 37 vCPU-minutes."]}}